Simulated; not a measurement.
{"formula": "Be2FeF6", "space_group": "C2/c", "property": "band gap", "method": {"name": "HSE06, without phonons or spin–orbit coupling", "program": "dft", "known_error": "In our tests on 44 magnetic insulators of 3d metals, HSE06 missed the measured gap, mostly an edge of absorption, by 0.7 eV on average, and was usually too wide."}, "notes": ["Excitations within a partly filled d shell can absorb light far below this gap.", "Coordinates of k are in the reciprocal axes of the conventional cell.", "The remaining notes are on the crystal's structure and ground state.", "r²SCAN+U can choose the wrong magnetic order, or give one to a crystal that really has none."], "caution": "The crystal's structure or ground state is in some doubt; see the notes after the results.", "structure": {"cell": {"a": 9.456, "b": 8.967, "c": 5.156, "beta": 108.17}, "sites": [["Be", "8f", 0.1977, 0.0799, 0.2314], ["Fe", "4e", 0, 0.3889, 0.25], ["F", "8f", 0.1258, 0.4322, 0.6632], ["F", "8f", 0.1462, 0.2414, 0.1953], ["F", "8f", 0.144, 0.0061, 0.4576]], "relaxed_in": "r²SCAN+U (U = 2.5 eV on Fe)", "starting_structure": "a calculated one from the Alexandria database"}, "values": {"band_gap_eV": 4.19, "gap_type": "direct", "valence_top_at": "zone-boundary point k = (0.5, 0.5, 0)", "conduction_bottom_at": "zone-boundary point k = (0.5, 0.5, 0)", "least_direct_gap_eV": 4.19, "sizes_of_the_largest_moments_within_atomic_spheres_μB": {"Fe": 3.46}}, "ground_state": {"method": "r²SCAN+U", "program": "dft", "energy_above_hull_meV_per_atom": 26, "band_gap_eV": 3.39, "magnetic_order": "ferromagnetic", "kind_of_order_is_decided_in_this_method": false}, "notes_on_the_results": {"notes": ["Both edges belong to the minority spin.", "The conduction bands are as low at Γ, to within 0.01 eV.", "The remaining notes are on the crystal's structure and ground state.", "The magnetic order is undecided, since the lowest states are too close to rank with confidence."]}, "run_times": {"this_property": ["HSE06 single point with band energies (18 atoms, 30 k-points, bands at 6 k-points, spin-polarised): 47 s on 16 vCPUs (Intel Xeon)."]}}